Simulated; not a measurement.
{"formula": "CoTeSe", "space_group": "P3m1", "property": "orbital make-up of the electronic states", "method": {"name": "r²SCAN+rVV10, with Löwdin's projections of the states", "program": "our DFT code", "known_error": "In our tests on 61 crystals, our DFT code and VASP agreed within 0.05 eV on a centre and 1 point on a share nine times in ten, but another choice of orbitals often changes a share by 10 to 60% of itself, and typically moves a centre by 0.1 eV, or by 0.3 for an early metal's d and 0.7 for a metal's p."}, "notes": ["Our DFT code projects the states on free atoms' orbitals, made orthogonal by Löwdin's method, and our own script averages over energy, so counts and shares are approximate.", "A shell's centre is the mean energy of the middle 80% of its filled states, over all its element's atoms, and its marks are the means around their 10% and 90% points. Its count includes its share of the bonds, so a formally empty shell has one too.", "Energies are from the Fermi level, and states are counted down to −12 eV, or −17 for Te 5s, Te 5p and Se 4p. A shell may have gaps between its marks, so its centre is a mean and needn't be a level. Weight in a distant band can pull a mark far out, and the centre too.", "Densities of states are of both spins, and are converged to about 5%, except beside narrow peaks and in dips. Those at the Fermi level are averaged over about 0.1 eV, so beside a steep edge they take in its tail.", "The rest of the states lies in shells that aren't named, such as most elements' outer s, or in no orbital, as between the atoms. Most metals' empty p shells aren't projected on, so their neighbours' counts and shares take in part of that weight.", "These states are calculated without spin–orbit coupling, which would split Se 4p and Te 5p."], "structure": {"cell": {"a": 3.596, "c": 5.375}, "sites": [["Co", "1a", 0, 0, 0], ["Te", "1b", "1/3", "2/3", 0.2674], ["Se", "1c", "2/3", "1/3", 0.7865]], "relaxed_in": "r²SCAN+rVV10", "starting_structure": "a calculated one from the Materials Project"}, "values": {"filled_shells": {"Co 3d": {"electrons_per_atom": 7.9, "centre_eV": -1.7, "lower_mark_eV": -3.8, "upper_mark_eV": -0.6}, "Te 5s": {"electrons_per_atom": 1.9, "centre_eV": -11.5, "lower_mark_eV": -12.8, "upper_mark_eV": -7.3}, "Te 5p": {"electrons_per_atom": 4.1, "centre_eV": -3.35, "lower_mark_eV": -6.0, "upper_mark_eV": -0.8}, "Se 4p": {"electrons_per_atom": 4.4, "centre_eV": -3.58, "lower_mark_eV": -5.7, "upper_mark_eV": -0.9}}, "states_at_the_fermi_level_per_eV_per_atom": 0.48, "mean_states_per_eV_per_atom_in_ranges_from_the_fermi_level": {"−1.5 to 0 eV": 1.32, "−0.3 to 0 eV": 0.57, "0 to 0.3 eV": 0.44, "0 to 1.5 eV": 0.42}, "shares_at_the_fermi_level_percent": {"Co 3d": 41, "Se 4p": 29, "Te 5p": 26, "Te 5s": 1, "the rest": 3}, "states_at_the_fermi_level_per_eV_per_atom_of_its_element": {"Co 3d": 0.58, "Te 5s": 0.013, "Te 5p": 0.37, "Se 4p": 0.42}}, "ground_state": {"method": "r²SCAN+rVV10", "program": "our DFT code", "energy_above_hull_meV_per_atom": 54, "magnetic_order": "none"}, "notes_on_the_results": {"notes": ["Within 1.5 eV of the Fermi level the density of states, per eV and atom and averaged over about 0.1 eV, is highest (2.77) at −1.15 eV. It stays above half of that from −1.33 to −0.88 eV. Within 1.5 eV of the Fermi level it is lowest (0.23) at +0.75 eV."]}, "run_times": {"this_property": ["Our DFT code, r²SCAN+rVV10 single point with density of states (3 atoms, 847 k-points, 5,292-point k-mesh for the density of states): 32 s on 4 vCPUs (AMD EPYC)."]}}